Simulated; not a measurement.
{"formula": "RbTiO(PO4)", "space_group": "Pna2_1", "property": "point defect", "of": {"defect": "Al on Ti's site", "site": ["Ti", "4a", 0.2466, 0.7622, 0.817]}, "method": {"name": "HSE06 supercell at one k-point, with the atoms held where r²SCAN left them after a search in PBEsol, and corrected for its size", "program": "VASP 6.6.1, with our DFT code for the band gap and the permittivities, and pydefect 0.10.1 for the correction"}, "notes": ["Charges from +1 to −1 were calculated, in a supercell of 128 atoms whose images lie 12.4 Å apart. There, at one mean-value k-point, away from Γ, VASP relaxed twelve defect structures with PBEsol, and then, with r²SCAN, the best at each charge that the defect held. A relaxation stops, often at its first step in the second functional, once it is predicted to gain under 4 meV more in the first or 8 meV in the second, and that gain is counted. One that runs out of steps may have up to 50 meV left. The size correction (after Kumagai and Oba) uses a static permittivity of 13 to 28 by axis. Of two sites it is on the one that is lowest at a charge of −1, by 0.19 eV in PBEsol. Its other charges were started only there, and on another site its levels may differ.", "This Al has no valence electron left to give once the defect's charge is −1, so at +1 the further holes are on the host's atoms. Only the nearest neighbours are listed, so longer bonds may be left out.", "The remaining notes are on the crystal's structure and ground state.", "In a wide-gap oxide of Ti, V, Nb, Ta, Mo or W, the gap in r²SCAN is typically 0 to 15% below the measured edge of absorption, by our tests."], "caution": "Some of these results are doubtful; see the notes after them.", "values": {"host_band_gap_eV": 4.79, "stable_charges": [1, 0, -1], "transition_levels": [{"charges": "+1/0", "above_valence_band_eV": 1.18, "below_conduction_band_eV": 3.61}, {"charges": "0/-1", "above_valence_band_eV": 1.35, "below_conduction_band_eV": 3.44}]}, "structure": {"cell": {"a": 12.981, "b": 6.525, "c": 10.551}, "sites": [["Rb", "4a", 0.1064, 0.1912, 0], ["Rb", "4a", 0.1165, 0.7828, 0.2487], ["Ti", "4a", 0.1287, 0.4986, 0.5675], ["Ti", "4a", 0.2466, 0.7622, 0.817], ["P", "4a", 0.0004, 0.3351, 0.3123], ["P", "4a", 0.1799, 0.0029, 0.5602], ["O", "4a", 0.0138, 0.4804, 0.4244], ["O", "4a", 0.0139, 0.5388, 0.6894], ["O", "4a", 0.095, 0.8035, 0.8337], ["O", "4a", 0.0978, 0.203, 0.292], ["O", "4a", 0.1133, 0.1922, 0.5887], ["O", "4a", 0.1141, 0.8136, 0.5301], ["O", "4a", 0.2208, 0.4589, 0.4306], ["O", "4a", 0.2227, 0.5511, 0.6837], ["O", "4a", 0.249, 0.4596, 0.1742], ["O", "4a", 0.2488, 0.5438, 0.9449]], "relaxed_in": "r²SCAN", "starting_structure": "a measured one from the Crystallography Open Database"}, "ground_state": {"method": "r²SCAN", "program": "our DFT code", "energy_above_hull_meV_per_atom": 0, "magnetic_order": "none"}, "notes_on_the_results": {"notes": ["VASP then ran HSE06 on three of the defect's structures and on the perfect cell, with the atoms held. Those are the states that were stable in r²SCAN or might become so, and the hybrid hasn't tested any other charge. The valence-band top is the perfect cell's highest level, moved by r²SCAN's step from its k-point to the true top, and the gap of 4.8 eV is HSE06's by our DFT code.", "As the Fermi level rises through the gap, the defect's charge goes from +1 to 0, then −1. (+1/0) lies 1.18 eV above the valence-band top and 3.61 eV below the conduction-band bottom. (0/−1) lies 1.35 eV above the valence-band top and 3.44 eV below the conduction-band bottom.", "Counting from the valence-band top, the study from r²SCAN's energies, in the same gap, has (+1/0) at 0.96 eV; (0/−1) at 1.34 eV.", "At a charge of −1, it has 6 O at 1.84 to 2.06 Å, where Ti had 6 O at 1.81 to 2.07 Å. At a charge of 0, with one unpaired electron and 76% of the atoms' spin on one O, it has 6 O at 1.84 to 2.01 Å, where Ti had 6 O at 1.81 to 2.07 Å. At a charge of +1, it has 6 O at 1.78 to 2.05 Å, where Ti had 6 O at 1.81 to 2.07 Å, and lies 0.3 Å off the site, and 2 O atoms have moved 0.6 to 0.8 Å off their sites, and two O have formed a bond of 1.51 Å.", "At a charge of +1, HSE06 leaves a force of 0.9 eV/Å, net of any in the perfect cell, on an atom, so that state might gain up to some tenths of an eV by relaxing.", "The charge 0 is stable by only 0.09 eV, which is within this method's error, so it may not be stable at all. In the study in r²SCAN, the last hole at a charge of +1 is bound hardly more deeply, if at all, than one that traps itself in the perfect crystal, which gains 0.91 eV with its self-interaction avoided. So it may belong or pass to the host, and that charge may not be stable. In such a compound of Ti, HSE06's gap may be too wide as well as too narrow, and the levels' depths err with it."], "on_the_method": {"known_error": "Only two deep acceptors' levels were checked, which were 0.06 and 0.13 eV deeper than measured."}}, "run_times": {"this_property": ["Our DFT code, r²SCAN single point (64 atoms, 12 k-points): 22 s on 4 vCPUs (AMD EPYC).", "Our DFT code, HSE06 single point (64 atoms, 8 k-points): 4.4 min on 32 vCPUs (Intel Xeon).", "Our DFT code, r²SCAN single point with band energies (64 atoms, 45 k-points, bands at 4 k-points): 23 s on 16 vCPUs (AMD EPYC).", "Our DFT code, r²SCAN DFPT Γ-point phonons, permittivity and Born charges with their ground state (64 atoms, 12 k-points, further k-points of its own for the field's response): 13 min on 16 vCPUs (Intel Xeon).", "pydefect, finite-size charge corrections, 13 runs: 2 to 5 s each on 4 vCPUs, summing to 35 s.", "Its runs, timed or not, include those on the perfect crystal, and the semilocal search for the defect's structures."]}}